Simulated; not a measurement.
{"formula": "Pb3O4", "space_group": "P4_2/mbc", "property": "point defect", "of": {"defect": "Pb vacancy", "site_is_one_of": [["Pb", "4d", 0, 0.5, 0.25], ["Pb", "8h", 0.1453, 0.1641, 0]]}, "method": {"name": "HSE06 supercell at one k-point, with the atoms held where r²SCAN left them after a search in PBEsol, and corrected for its size", "program": "VASP 6.6.1, with our DFT code for the band gap and the permittivities, and pydefect 0.10.1 for the correction", "known_error": "This sort of defect wasn't checked systematically, but donors' levels deeper than 0.1 eV were 0.3 eV from measured ones on average, and anion vacancies' 0.5 eV."}, "notes": ["Charges from +2 to −2 were calculated, in a supercell of 56 atoms whose images lie 11.1 Å apart. There, at one mean-value k-point, away from Γ, VASP relaxed 18 defect structures with PBEsol, and then, with r²SCAN, the best at each charge that the defect held. A relaxation stops, often at its first step in the second functional, once it is predicted to gain under 4 meV more in the first or 8 meV in the second, and that gain is counted. One that runs out of steps may have up to 50 meV left. The size correction (after Kumagai and Oba) uses a static permittivity of 14.4 to 16.2 by axis.", "Only the nearest neighbours are listed, so longer bonds may be left out.", "The remaining notes are on the crystal's structure and ground state.", "The gap in r²SCAN is typically 20 to 30% too narrow, by our tests."], "caution": "Some of these results are doubtful; see the notes after them.", "structure": {"cell": {"a": 8.902, "c": 6.631}, "sites": [["Pb", "4d", 0, 0.5, 0.25], ["Pb", "8h", 0.1453, 0.1641, 0], ["O", "8g", 0.3289, 0.8289, 0.25], ["O", "8h", 0.0945, 0.6342, 0]], "relaxed_in": "r²SCAN", "starting_structure": "a measured one from the Crystallography Open Database"}, "values": {"host_band_gap_eV": 2.09, "stable_charges": null, "transition_levels": [{"charges": "+1/-2", "above_valence_band_eV": null, "below_conduction_band_eV": null}]}, "ground_state": {"method": "r²SCAN", "program": "our DFT code", "energy_above_hull_meV_per_atom": 0, "magnetic_order": "none"}, "notes_on_the_results": {"notes": ["VASP then ran HSE06 on four of the defect's structures and on the perfect cell, with the atoms held. Those are the states that were stable in r²SCAN or might become so, and the hybrid hasn't tested any other charge. The valence-band top is the perfect cell's highest level, moved by r²SCAN's step from its k-point to the true top, and the gap of 2.1 eV is HSE06's by our DFT code. These values leave out spin–orbit coupling, which narrows the ground state's gap by 0.04 eV.", "The study in r²SCAN has these doubts. The closed shell at a charge of 0 came out unstable beside a stable open one, from whose structure it wasn't started. So a lower form or spin of it may have been missed, and its energy and levels aren't settled. Two or more of the vacancy's holes can bond the anions around it in many ways, and the search began from few of those. In our tests on cations' vacancies a wider one lowered some states by over 1 eV, and changed the stable charges of 25 of 38, mostly by adding a positive one low in the gap. So at the charges that hold that many holes the energy may be too high, and a stable charge or a level may be missing or wrong. A charge of −1 may be stable too, since there is only a bound on its energy. The hybrid ran only on its structures, so a level beside a charge of 0 isn't settled here either.", "As the Fermi level rises through the gap, the defect's charge seems to go from +1 to −2. (+1/−2) isn't settled: at a charge of −1, its hole might trap itself in so polar a crystal, and no distortion that would trap it was calculated. Whatever that state's energy, the charges 0 and −2 cross 0.48 eV above the valence-band top and 1.61 eV below the conduction-band bottom. The charge of +1 may not be stable at all, since the state at a charge of −1 may lie lower.", "Counting from the valence-band top, the study from r²SCAN's energies, in the same gap, has (+1/−2) unsettled at 0.66 eV. Not all of that study's levels are settled.", "At a charge of +1, with one unpaired electron and 96% of the atoms' spin on two O, one O atom nearby moves 1.3 Å, and then has 1 O at 1.33 Å, while one other O atom moves 0.8 Å. At a charge of −2, its 3 nearest O (at first 2.23 to 2.33 Å away) move about 0.15 Å outwards.", "At a charge of +1, HSE06 leaves a force of 1.1 eV/Å, net of any in the perfect cell, on an atom, so that state might gain up to some tenths of an eV by relaxing.", "At a charge of +2 at least one starting structure didn't settle, or rearranged the whole cell, and is left out. It didn't settle on every site, so a lower one may have been missed.", "These further numbers aren't settled. By HSE06's own states, at +2, +1, 0 and −2, (+1/−2) lies 0.77 eV above the valence-band top."]}, "run_times": {"this_property": ["Our DFT code, r²SCAN single point (28 atoms, 16 k-points): 15 s on 4 vCPUs (Intel Xeon 6975P-C).", "Our DFT code, HSE06 single point (28 atoms, 16 k-points): 82 s on 16 vCPUs (AMD EPYC).", "Our DFT code, r²SCAN single point with band energies (28 atoms, 54 k-points, bands at 4 k-points): 45 s on 4 vCPUs (Intel Xeon Platinum 8375C).", "Our DFT code, r²SCAN DFPT Γ-point phonons, permittivity and Born charges with their ground state (28 atoms, 36 k-points, further k-points of its own for the field's response): 6.3 min on 4 vCPUs (Intel Xeon 6975P-C).", "pydefect, finite-size charge corrections, 20 runs: 1 to 3 s each on 4 vCPUs, summing to 43 s.", "Its runs, timed or not, include those on the perfect crystal, and the semilocal search for the defect's structures."]}}